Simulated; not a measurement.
{"formula": "KCuPuSe3", "space_group": "Cmcm", "property": "Bader charges", "method": {"name": "r²SCAN+rVV10, with Bader's analysis of the density", "program": "our DFT code", "known_error": "In our tests on over 100 crystals, our DFT code's and VASP's mean charges of an element differed by 0.01 e in the median, and by about 0.3 e at most, in perchlorates, where our DFT code's match a calculation with all the electrons."}, "notes": ["A Bader charge is not an oxidation state: in a salt it's usually smaller, and in an alloy it also counts how the atoms share the space.", "Our own script averages the atoms' charges, and gives any maximum of the density on a bond between two like atoms of a non-metal or metalloid to those atoms.", "The values leave out spin–orbit coupling.", "The remaining notes are on the crystal's structure and ground state.", "A partly filled 5f shell has several states in r²SCAN, and a calculation can end in one that is up to 0.1 eV per atom above the lowest, with another gap and another ranking of the magnetic orders.", "r²SCAN puts the filled 5f levels of plutonium too high and the empty ones too low, so the real gap may be much wider than r²SCAN's.", "r²SCAN+rVV10 can choose the wrong magnetic order, or give one to a crystal that really has none."], "caution": "The crystal's structure or ground state is in some doubt; see the notes after the results.", "values": {"mean_charges_e": {"K": 0.82, "Cu": 0.35, "Pu": 1.78, "Se": -0.98}, "mean_basin_volumes_Å3": {"K": 21.0, "Cu": 14.5, "Pu": 19.6, "Se": 33.3}}, "structure": {"cell": {"a": 4.118, "b": 14.148, "c": 10.646}, "sites": [["K", "4c", 0, 0.2542, 0.25], ["Cu", "4c", 0, 0.534, 0.25], ["Pu", "4a", 0, 0, 0], ["Se", "4c", 0, 0.9345, 0.25], ["Se", "8f", 0, 0.3714, 0.562]], "relaxed_in": "r²SCAN+rVV10", "starting_structure": "a calculated one from the Open Quantum Materials Database"}, "ground_state": {"method": "r²SCAN+rVV10", "program": "our DFT code", "energy_above_hull_meV_per_atom": 0, "magnetic_order": "antiferromagnetic", "kind_of_order_is_decided_in_this_method": false}, "notes_on_the_results": {"notes": ["The remaining notes are on the crystal's structure and ground state.", "The ground state's moments on plutonium are the spins alone, without the orbital moments that spin–orbit coupling brings. The real moments on plutonium, and their order, may be quite different, or they may vanish.", "The magnetic order is undecided, since the lowest states are too close to rank with confidence.", "The ground state's band edges weren't searched for again with spin–orbit coupling, so its gap with that may be too wide."]}, "run_times": {"this_property": ["Our DFT code, r²SCAN+rVV10 single point with Bader charges (24 atoms, 72 k-points, spin-polarised): 11 min on 16 vCPUs (Intel Xeon)."]}}